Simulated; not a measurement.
{"material": "amorphous La₄₁Hf₃₆Ti₂₃ oxide", "family": "amorphous high-κ oxides", "design": {"base": "La", "second": "Ti", "second_percent": 23, "third": "Hf", "third_percent": 36, "fourth": null, "fourth_percent": 0, "nitrogen": 0}, "nominal_atomic_percent": {"Hf": 12.88, "La": 14.67, "O": 64.22, "Ti": 8.23}, "method": "One cell of this glass, which learned potentials quenched from the melt and DFT then relaxed. One cell's values scatter about the glass's. Springs kept the hot anions from pairing. So fast a quench leaves more disorder than a real glass has, and the composition may really crystallise or unmix. VASP then calculated the cells in r²SCAN+rVV10 at one k-point, without spin. A cell counts as relaxed if no force is over 0.15 eV/Å. A learned potential proposes how the ions follow a strain or a field, and directions in which it slides are pinned. That can leave one cell's modulus a fifth too high. The moduli are Voigt's averages, an upper bound. Neighbours are counted within 1.32 times the cation's usual distance to its three nearest anions, and their means are over the cations. The mean bond length averages each kind of bond's median. The formation energy is from the elements' crystals and molecules, whose runs had their own cutoff and k-meshes, with no correction. The electrons' responses are plain r²SCAN's. The spectrum is of independent electrons on a finer mesh, with the empty bands raised by HSE06's shift. Tauc's line is fitted where α is 30,000 to 200,000 per cm, and no gap is given where it ends well below the cells' lowest transitions. The index is at 633 nm, from ε∞ in a finite field, with that spectrum's dispersion.", "check_against_measurements": {"summary": "Against measurements on dense films and bulk glasses of oxides and oxynitrides, this method's mean error, and its root-mean-square error in a change, were: density 1% low and 5% (45 cases); Young's modulus 18% low and 21% (29 cases); index 1% high and 3% (34 cases); dielectric constant κ 3% low and 37% (76 cases); Tauc gap 13% low and 23% (31 cases, and 1 with no value). Over amorphous materials of all sorts, they were 1% high and 2% for 50 bond lengths, and 1% high and 13% for 53 coordination numbers. No formation energy or thermal conductivity was compared.", "properties": {"density": {"bar": "met", "least_change_taken_as_resolved": "12%"}, "Young's modulus": {"bar": "missed, with an error in a change of 21% (23% among films), against a bar of 11% and 64% for predicting no change", "least_change_taken_as_resolved": "26%"}, "refractive index": {"bar": "missed, with an error in a change of 4.1% among films, against a bar of 3.5% and 19% for predicting no change", "least_change_taken_as_resolved": "7%"}, "dielectric constant κ": {"bar": "missed, with an error in a change of 37% (45% among films), against a bar of 15% and 90% for predicting no change", "least_change_taken_as_resolved": "57%"}, "Tauc gap": {"bar": "missed, with an error in a change of 23%, against a bar of 9% and 39% for predicting no change", "least_change_taken_as_resolved": "26%"}, "mean bond length": {"bar": "missed, with an error in a change of 2.7% among films, against a bar of 2% and 22% for predicting no change", "least_change_taken_as_resolved": "4%"}, "mean coordination number": {"bar": "missed, with an error in a change of 13% (15% among films), against a bar of 10% and 69% for predicting no change", "least_change_taken_as_resolved": "17%"}}}, "known_limit": "In the comparison with measurements, five of nine films with much La or Zr had a calculated κ of 1.6 to 1.8 times the measured one, though two of LaLuO₃ had a third too little. So a rise in κ that comes from adding either may not be real.", "atoms_in_the_cell": {"Hf": 13, "La": 14, "O": 65, "Ti": 9}, "density_g_per_cm3": 6.972, "youngs_modulus_gpa": 126.342, "mean_coordination": 6.611, "mean_bond_length_angstrom": 2.264, "formation_energy_ev_per_atom": -3.7, "static_dielectric_constant": 23.283, "refractive_index": 2.134, "tauc_gap_ev": 4.596, "bulk_modulus_gpa": 107.0, "shear_modulus_gpa": 48.474, "electronic_dielectric_constant": 4.394, "hse06_gap_between_levels_at_gamma_ev": 4.552, "failures": [], "structure_from_the_learned_potential": {"cubic_cell_side_angstrom": 11.116, "positions_angstrom": {"Hf": [[4.724, 10.366, 2.244], [4.09, 6.013, 11.003], [9.69, 1.615, 8.697], [5.928, 4.894, 6.048], [2.289, 7.545, 2.723], [1.997, 9.451, 0.252], [4.252, 10.433, 5.79], [9.785, 8.861, 9.332], [4.638, 0.048, 9.657], [10.924, 0.583, 0.34], [0.317, 6.071, 4.894], [8.724, 6.733, 6.081], [3.512, 3.673, 8.854]], "La": [[2.95, 2.584, 5.285], [1.687, 0.389, 7.993], [6.457, 1.553, 7.172], [5.914, 7.88, 7.825], [6.346, 7.452, 3.029], [7.442, 0.27, 0.448], [0.678, 5.51, 10.994], [8.668, 5.19, 9.06], [9.967, 8.945, 2.647], [2.904, 2.264, 0.977], [2.056, 7.768, 8.408], [9.498, 2.869, 5.384], [6.332, 2.667, 3.39], [9.775, 10.106, 6.23]], "O": [[9.062, 10.839, 8.609], [10.394, 6.949, 9.657], [9.519, 11.022, 1.584], [8.647, 8.197, 7.476], [6.334, 9.272, 1.442], [6.372, 0.932, 9.421], [4.191, 6.901, 3.68], [7.19, 3.471, 5.397], [5.768, 6.704, 0.735], [8.427, 2.836, 7.748], [2.746, 4.325, 10.672], [4.672, 4.194, 4.498], [1.882, 5.282, 8.457], [3.739, 8.665, 6.729], [10.192, 7.774, 5.182], [4.43, 6.24, 6.471], [2.088, 2.9, 7.556], [0.337, 1.141, 9.583], [10.748, 3.766, 8.979], [0.37, 6.934, 2.992], [8.228, 4.326, 0.08], [8.089, 9.322, 4.217], [3.563, 8.825, 1.527], [8.896, 2.989, 2.784], [4.156, 6.921, 9.276], [8.378, 9.11, 10.832], [3.495, 1.871, 9.676], [7.211, 7.048, 9.644], [2.243, 5.861, 4.229], [10.183, 5.526, 6.945], [0.195, 2.494, 1.076], [6.463, 0.374, 2.857], [1.196, 9.311, 2.263], [4.905, 3.569, 7.335], [0.661, 4.041, 5.622], [4.208, 0.23, 7.642], [8.074, 0.813, 5.261], [2.544, 8.804, 4.408], [0.221, 9.393, 7.96], [0.016, 9.642, 10.781], [5.715, 9.339, 9.814], [5.295, 4.463, 10.225], [4.992, 1.225, 5.159], [2.555, 3.381, 3.111], [10.655, 1.303, 6.904], [5.216, 9.593, 4.114], [1.941, 7.45, 10.858], [6.949, 6.551, 5.096], [7.056, 4.922, 2.485], [2.335, 0.163, 5.589], [1.756, 0.309, 0.696], [6.582, 2.525, 1.001], [10.232, 4.85, 1.486], [8.615, 7.059, 2.269], [7.242, 5.7, 7.369], [4.645, 0.379, 0.578], [3.089, 0.293, 3.047], [9.478, 5.283, 4.421], [1.6, 6.956, 6.269], [11.099, 10.62, 4.257], [2.787, 5.94, 1.597], [4.696, 4.197, 1.726], [9.205, 1.792, 10.804], [2.839, 9.941, 9.604], [6.291, 10.2, 6.34]], "Ti": [[8.853, 5.339, 2.662], [3.599, 4.868, 3.051], [0.65, 4.316, 7.573], [3.276, 7.172, 5.452], [6.723, 8.233, 10.899], [9.559, 3.116, 1.115], [1.722, 10.406, 3.893], [6.942, 10.628, 4.542], [6.441, 4.237, 0.617]]}}, "structure_relaxed_by_dft": {"cubic_cell_side_angstrom": 11.096, "positions_angstrom": {"Hf": [[4.716, 10.343, 2.229], [4.05, 6.047, 10.979], [9.672, 1.625, 8.681], [5.91, 4.88, 6.057], [2.292, 7.537, 2.721], [1.995, 9.416, 0.235], [4.237, 10.414, 5.761], [9.743, 8.837, 9.301], [4.622, 0.057, 9.63], [10.918, 0.571, 0.33], [0.311, 6.054, 4.869], [8.711, 6.712, 6.071], [3.512, 3.669, 8.865]], "La": [[2.976, 2.593, 5.324], [1.686, 0.387, 7.975], [6.453, 1.53, 7.15], [5.905, 7.876, 7.807], [6.327, 7.434, 3.032], [7.417, 0.271, 0.444], [0.671, 5.464, 10.95], [8.646, 5.172, 9.049], [9.946, 8.932, 2.629], [2.912, 2.243, 1.004], [2.03, 7.748, 8.378], [9.47, 2.876, 5.375], [6.309, 2.662, 3.382], [9.75, 10.089, 6.212]], "O": [[9.036, 10.826, 8.592], [10.398, 6.94, 9.623], [9.516, 11.019, 1.59], [8.639, 8.19, 7.473], [6.327, 9.251, 1.442], [6.362, 0.932, 9.396], [4.171, 6.913, 3.693], [7.171, 3.469, 5.393], [5.74, 6.691, 0.726], [8.408, 2.858, 7.744], [2.74, 4.322, 10.67], [4.668, 4.198, 4.498], [1.876, 5.273, 8.447], [3.727, 8.658, 6.717], [10.172, 7.76, 5.173], [4.42, 6.236, 6.47], [2.078, 2.89, 7.561], [0.338, 1.147, 9.562], [10.733, 3.762, 8.988], [0.366, 6.925, 2.97], [8.204, 4.334, 0.108], [8.083, 9.295, 4.215], [3.564, 8.8, 1.513], [8.876, 2.968, 2.791], [4.165, 6.925, 9.238], [8.377, 9.112, 10.83], [3.482, 1.862, 9.671], [7.235, 7.046, 9.637], [2.24, 5.852, 4.213], [10.148, 5.491, 6.924], [0.21, 2.48, 1.086], [6.453, 0.366, 2.852], [1.206, 9.305, 2.256], [4.874, 3.545, 7.311], [0.664, 4.037, 5.608], [4.204, 0.245, 7.615], [8.065, 0.803, 5.269], [2.533, 8.821, 4.409], [0.22, 9.382, 7.954], [0.016, 9.602, 10.768], [5.722, 9.336, 9.802], [5.26, 4.461, 10.195], [4.987, 1.22, 5.129], [2.536, 3.365, 3.133], [10.632, 1.321, 6.888], [5.207, 9.57, 4.099], [1.991, 7.401, 10.837], [6.929, 6.548, 5.102], [7.025, 4.922, 2.486], [2.333, 0.186, 5.566], [1.768, 0.289, 0.68], [6.582, 2.517, 0.984], [10.221, 4.829, 1.482], [8.583, 7.05, 2.235], [7.219, 5.699, 7.37], [4.662, 0.383, 0.572], [3.103, 0.309, 3.022], [9.443, 5.279, 4.394], [1.585, 6.938, 6.242], [11.073, 10.593, 4.246], [2.804, 5.924, 1.613], [4.678, 4.128, 1.739], [9.194, 1.79, 10.782], [2.839, 9.916, 9.573], [6.271, 10.174, 6.327]], "Ti": [[8.823, 5.33, 2.629], [3.581, 4.835, 3.057], [0.653, 4.292, 7.562], [3.271, 7.168, 5.442], [6.723, 8.226, 10.886], [9.55, 3.086, 1.126], [1.714, 10.407, 3.866], [6.938, 10.602, 4.531], [6.403, 4.233, 0.613]]}}, "run_times": ["melt and quench on the learned potential PET-MAD-S 1.6 (with VASP's single points, to correct its pressure), 6 runs (98 to 103 atoms): 8,024 to 16,709 s each on 4 vCPUs (AMD EPYC).", "r²SCAN+rVV10 relaxation in VASP, 6 runs (98 to 103 atoms): 367 to 2,422 s each on 16 vCPUs (AMD EPYC, Intel Xeon).", "r²SCAN response to a field in VASP, 4 runs (98 to 103 atoms): 1,535 to 4,609 s each on 16 vCPUs (AMD EPYC, Intel Xeon).", "r²SCAN+rVV10 force constants in VASP, 4 runs (98 to 103 atoms): 903 to 1,500 s each on 16 vCPUs (AMD EPYC, Intel Xeon).", "r²SCAN+rVV10 elastic constants in VASP, 6 runs (98 to 103 atoms): 2,072 to 3,828 s each on 16 vCPUs (AMD EPYC).", "HSE06 levels in VASP, 4 runs (98 to 103 atoms): 394 to 582 s each on 16 vCPUs (AMD EPYC, Intel Xeon).", "r²SCAN optical spectrum in VASP, 4 runs (98 to 103 atoms): 975 to 1,465 s each on 16 vCPUs (AMD EPYC, Intel Xeon)."]}